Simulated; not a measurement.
{"material": "amorphous SiO₂/largely crystalline HfO₂ with an oxide layer of 50% Ga and 50% Y", "family": "dipole layers between amorphous silica and largely crystalline hafnia", "design": {"dopant": "Ga", "codopant": "Y", "share": 50}, "added_cations_1e14_per_cm2": {"Ga": 3.63, "Y": 3.63}, "method": "Learned potentials made this structure. NEP89 quenched the two films, and PET-MAD relaxed them, and then, with every mass set to 25 u, melted the middle of the stack at 5000 K, held it at 3200 K for 4.5 ps, cooled it to 1400 K in 9 ps and then to 100 K, and relaxed it. r²SCAN at 500 eV (PAW, Γ point, dipole correction) then relaxed it for up to 12 steps, towards 0.12 eV/Å. Atoms tagged 0 stayed where the potentials put them, and those tagged 2 moved as one body. The undoped stacks' and crystalline oxides' values were calculated beforehand in the DFT code, with the same PAW files. A threshold shift is the vacuum step of a blank, which is the same stack with a layer of HfO₂, less this stack's.", "check_against_measurements": "This method missed its check: for six elements, differences between mean shifts were 0.32 V off, where 0.25 was allowed and predicting no change gives 0.44. That supports a large change's direction, and not its size. The other quantities are unchecked. No measured shift was compared for Ga. Measured with Y alone, in other stacks: −0.14 V for 0.1 nm of its oxide, and −0.22 V for 0.7 nm (Zheng et al., IEEE Transactions on Electron Devices, 2022).", "limits": "There is no silicon channel, gate metal or fixed charge, and the layer was put at the interface by hand. The potentials have no explicit long-range electrostatics. PET-MAD's energies favour large dipoles more than r²SCAN's do, so it probably exaggerates differences between layers. The slab's free faces can set its gap. The melt's height is fixed by an assumed volume for each oxide, which the added thickness mostly repeats.", "note": "This is one small glass. Its step scatters from glass to glass by 0.6 to 1.2 V, depending on the layer, so only the mean of many is a prediction. A state's shares are as the DFT code divides it among the atoms, and another division would give other shares.", "zero_of_the_shifts": "The blank only adds HfO₂ to HfO₂, which should shift nothing, yet its vacuum step lies 0.26 ± 0.05 V from that of the stack with no layer, for an unknown cause. So the zero of these shifts is unsure by about that much, and those from the blank were mostly more negative than the measured ones. This layer's mean shift is negative from the blank and positive from the stack with no layer, so the calculation doesn't show which way it moves a threshold.", "threshold_shift_of_all_cells_V": {"mean": -0.249, "standard_error": 0.071, "cells": 126, "mean_from_the_stack_with_no_layer": 0.009}, "r2SCAN": {"vacuum_step_hafnia_less_silica_eV": 0.273, "slab_gap_eV": 3.652, "highest_filled_state_shares": {"Si": 0.0, "O": 0.95, "Hf": 0.04, "Ga": 0.0, "Y": 0.0}, "lowest_empty_state_shares": {"Si": 0.12, "O": 0.55, "Hf": 0.02, "Ga": 0.3, "Y": 0.01}, "threshold_shift_V": -2.415, "largest_force_left_eV_per_angstrom": 0.053, "dopants": {"Ga": {"effective_coordination_number": 4.15, "oxygen_bond_angstrom": 1.873, "share_of_its_oxygens_on_Si": 0.47, "share_of_its_oxygens_on_Hf": 0.71}, "Y": {"effective_coordination_number": 5.6, "oxygen_bond_angstrom": 2.271, "share_of_its_oxygens_on_Si": 0.23, "share_of_its_oxygens_on_Hf": 0.86}}, "Si_O_Si_bridges": 39, "oxygens_on_one_Si": 17, "O_O_bonds": 0}, "structure_from_the_learned_potentials": {"cell_angstrom": [10.5, 10.5, 29.0], "elements": "Si Si O O O Si O Si Si O O Si O O Si O O O O O O Si O O Si Si Si Si O O O Si O O O O Si O Si O O O O O Si O O O Si O O Si O Si O O Si O O O Si O Si O O O O O Si O Si O Hf O Hf O O O O O O O O O Hf Hf Hf Hf O O O O O O O Hf Hf Hf O O O O O Hf Hf O O O O Hf O Hf O O O Hf O Hf Hf O Hf O O Hf O O O O Hf Hf Hf O Hf O O O O O Hf O Hf O O O O O O O Ga O O O Ga O Y O O O Y O Y Y Ga Ga", "tags": "11010011101110000100101101000010011000100000001101111100010111110011101111111111112121212122211211222122222122221212212212121221212111212111122211111111111111111111", "positions_angstrom": [[9.709, 5.482, 17.025], [5.681, 7.601, 9.595], [6.332, 1.3, 5.252], [3.504, 6.841, 12.376], [5.314, 8.679, 8.46], [4.929, 1.329, 6.106], [4.69, 1.867, 11.758], [7.704, 5.319, 9.983], [10.332, 1.005, 12.111], [9.841, 3.925, 6.98], [6.807, 5.223, 11.246], [8.377, 1.125, 14.26], [10.33, 5.749, 15.455], [1.359, 10.039, 5.499], [8.41, 9.022, 7.447], [3.289, 8.158, 5.679], [5.456, 6.79, 6.476], [8.785, 6.589, 10.054], [3.045, 9.826, 7.692], [9.927, 9.384, 7.018], [4.516, 6.617, 10.018], [8.284, 3.799, 7.441], [2.574, 1.664, 10.041], [2.869, 0.02, 12.146], [10.483, 0.13, 6.144], [10.195, 8.592, 12.649], [7.74, 1.018, 6.027], [6.879, 6.454, 7.17], [4.402, 2.863, 6.186], [0.426, 1.409, 7.014], [10.439, 0.709, 10.473], [3.821, 6.833, 6.458], [3.861, 0.31, 5.416], [7.112, 2.058, 14.618], [5.988, 8.487, 16.498], [8.003, 7.577, 6.842], [0.567, 2.962, 7.406], [3.082, 6.84, 7.937], [1.006, 1.977, 10.258], [7.867, 2.301, 7.013], [8.279, 9.181, 9.039], [9.19, 0.723, 5.273], [6.716, 6.516, 8.79], [3.444, 5.372, 5.832], [4.472, 10.071, 8.465], [1.948, 3.514, 6.831], [5.858, 4.075, 13.706], [4.408, 10.388, 10.024], [2.856, 9.693, 6.062], [2.101, 4.38, 15.803], [8.892, 4.082, 17.093], [3.387, 5.779, 9.183], [6.666, 8.11, 10.757], [1.492, 5.591, 14.919], [8.104, 3.951, 9.033], [0.556, 2.949, 9.024], [3.469, 4.04, 6.782], [0.173, 10.151, 13.02], [7.447, 10.14, 6.809], [1.012, 7.825, 12.268], [7.014, 3.652, 14.788], [3.857, 2.398, 14.886], [2.594, 5.516, 12.094], [2.355, 5.399, 10.421], [3.98, 4.497, 8.287], [5.157, 0.792, 7.64], [0.825, 2.342, 11.888], [9.359, 7.769, 13.814], [3.624, 0.889, 11.061], [7.414, 4.981, 6.745], [8.275, 8.16, 10.323], [9.102, 8.84, 11.474], [0.526, 6.442, 19.687], [0.848, 7.76, 18.13], [7.733, 6.971, 19.552], [7.124, 6.682, 14.212], [0.523, 5.232, 17.923], [9.537, 7.936, 20.069], [6.374, 5.593, 19.087], [2.586, 0.127, 19.764], [8.433, 4.279, 14.324], [8.958, 9.088, 16.237], [2.37, 9.553, 23.739], [5.811, 2.784, 20.027], [2.368, 2.869, 22.213], [4.245, 1.496, 19.481], [5.868, 8.118, 22.219], [5.271, 6.11, 13.303], [4.118, 6.715, 21.733], [5.799, 7.935, 20.022], [9.37, 9.55, 23.744], [7.618, 9.237, 21.926], [2.368, 1.493, 23.686], [3.72, 5.136, 17.737], [0.631, 2.376, 17.854], [4.12, 0.204, 23.311], [9.759, 8.965, 18.002], [2.096, 3.977, 18.298], [2.369, 6.744, 23.689], [0.618, 9.237, 21.923], [0.621, 6.716, 21.732], [3.838, 8.105, 17.986], [0.618, 3.987, 21.921], [5.868, 2.87, 22.214], [7.62, 0.203, 23.312], [2.366, 4.302, 23.74], [7.617, 6.717, 21.733], [6.307, 3.916, 16.238], [4.117, 1.466, 21.73], [7.619, 5.453, 23.312], [0.621, 1.465, 21.728], [9.369, 2.869, 22.213], [2.175, 5.233, 19.844], [5.87, 4.298, 23.742], [2.305, 7.82, 20.16], [4.118, 5.453, 23.314], [7.62, 1.465, 21.729], [7.485, 8.558, 15.097], [0.619, 5.453, 23.311], [9.369, 6.74, 23.686], [0.83, 1.178, 19.547], [4.119, 3.987, 21.925], [7.688, 9.101, 18.682], [9.369, 8.119, 22.217], [9.1, 5.424, 19.795], [4.122, 9.24, 21.922], [9.369, 1.489, 23.682], [8.823, 6.753, 17.529], [2.37, 8.12, 22.216], [5.621, 9.237, 18.404], [0.62, 0.204, 23.309], [4.502, 5.804, 15.137], [4.027, 7.763, 15.855], [1.113, 10.264, 17.763], [5.868, 9.547, 23.748], [4.365, 0.236, 17.784], [9.369, 4.3, 23.74], [3.568, 2.604, 17.648], [7.909, 0.728, 19.751], [5.897, 0.217, 19.78], [4.3, 4.024, 16.148], [5.87, 1.487, 23.681], [7.619, 3.987, 21.923], [5.866, 6.738, 23.688], [7.67, 10.176, 14.084], [1.426, 5.3, 13.267], [9.733, 10.432, 19.508], [2.181, 7.036, 15.147], [9.426, 2.269, 16.987], [7.959, 1.696, 18.018], [3.778, 4.484, 12.518], [9.25, 2.437, 20.133], [4.44, 2.877, 13.195], [8.972, 1.527, 12.789], [4.175, 6.324, 19.538], [3.102, 9.487, 15.379], [4.922, 8.042, 14.032], [2.364, 2.652, 19.967], [7.64, 3.834, 19.095], [9.513, 1.381, 15.413], [2.799, 0.859, 16.344], [2.736, 8.755, 13.226], [2.264, 9.004, 18.728], [8.858, 6.004, 14.119]]}, "structure_after_r2SCAN": {"cell_angstrom": [10.5, 10.5, 29.0], "elements": "Si Si O O O Si O Si Si O O Si O O Si O O O O O O Si O O Si Si Si Si O O O Si O O O O Si O Si O O O O O Si O O O Si O O Si O Si O O Si O O O Si O Si O O O O O Si O Si O Hf O Hf O O O O O O O O O Hf Hf Hf Hf O O O O O O O Hf Hf Hf O O O O O Hf Hf O O O O Hf O Hf O O O Hf O Hf Hf O Hf O O Hf O O O O Hf Hf Hf O Hf O O O O O Hf O Hf O O O O O O O Ga O O O Ga O Y O O O Y O Y Y Ga Ga", "tags": "11010011101110000100101101000010011000100000001101111100010111110011101111111111112121212122211211222122222122221212212212121221212111212111122211111111111111111111", "positions_angstrom": [[10.028, 5.469, 16.774], [5.714, 7.626, 9.596], [6.332, 1.3, 5.252], [3.724, 6.83, 12.246], [5.314, 8.679, 8.46], [4.929, 1.329, 6.106], [4.954, 1.935, 11.48], [7.71, 5.334, 9.942], [10.48, 0.989, 11.986], [9.841, 3.925, 6.98], [6.79, 5.287, 11.194], [8.564, 1.104, 14.04], [10.644, 5.723, 15.214], [1.359, 10.039, 5.499], [8.41, 9.022, 7.447], [3.289, 8.158, 5.679], [5.456, 6.79, 6.476], [8.809, 6.57, 10.02], [3.045, 9.826, 7.692], [9.927, 9.384, 7.018], [4.569, 6.609, 9.953], [8.284, 3.799, 7.441], [2.722, 1.752, 9.943], [3.03, 0.266, 12.194], [10.483, 0.13, 6.144], [10.467, 8.606, 12.473], [7.74, 1.018, 6.027], [6.879, 6.454, 7.17], [4.402, 2.863, 6.186], [0.426, 1.409, 7.014], [10.674, 0.649, 10.364], [3.821, 6.833, 6.458], [3.861, 0.31, 5.416], [7.318, 2.041, 14.439], [6.358, 8.434, 16.213], [8.003, 7.577, 6.842], [0.567, 2.962, 7.406], [3.082, 6.84, 7.937], [1.144, 1.983, 10.193], [7.867, 2.301, 7.013], [8.279, 9.181, 9.039], [9.19, 0.723, 5.273], [6.716, 6.516, 8.79], [3.444, 5.372, 5.832], [4.472, 10.071, 8.465], [1.948, 3.514, 6.831], [6.123, 4.072, 13.519], [4.392, 10.318, 10.028], [2.856, 9.693, 6.062], [2.451, 4.406, 15.548], [9.231, 4.068, 16.794], [3.417, 5.788, 9.155], [6.72, 8.102, 10.757], [1.793, 5.628, 14.726], [8.104, 3.951, 9.033], [0.556, 2.949, 9.024], [3.469, 4.04, 6.782], [0.325, 10.168, 12.908], [7.447, 10.14, 6.809], [1.312, 7.965, 11.98], [7.317, 3.645, 14.565], [4.168, 2.404, 14.635], [2.805, 5.52, 11.984], [2.397, 5.408, 10.36], [3.98, 4.497, 8.287], [5.157, 0.792, 7.64], [0.932, 2.354, 11.796], [9.732, 7.71, 13.632], [3.76, 0.988, 10.992], [7.414, 4.981, 6.745], [8.334, 8.154, 10.312], [9.268, 8.804, 11.382], [0.893, 6.451, 19.357], [1.205, 7.752, 17.785], [8.084, 6.981, 19.208], [7.468, 6.648, 13.907], [0.868, 5.223, 17.622], [9.901, 7.943, 19.713], [6.729, 5.609, 18.756], [2.959, 0.13, 19.397], [8.729, 4.223, 14.024], [9.325, 9.146, 15.922], [2.738, 9.558, 23.39], [6.17, 2.795, 19.68], [2.736, 2.874, 21.864], [4.621, 1.507, 19.142], [6.236, 8.122, 21.87], [5.59, 6.116, 13.018], [4.486, 6.719, 21.384], [6.162, 7.95, 19.688], [9.738, 9.554, 23.394], [7.986, 9.241, 21.577], [2.736, 1.497, 23.336], [4.09, 5.139, 17.44], [0.992, 2.371, 17.511], [4.488, 0.208, 22.961], [10.131, 8.983, 17.678], [2.456, 3.99, 17.988], [2.737, 6.748, 23.339], [0.986, 9.241, 21.574], [0.989, 6.72, 21.383], [4.204, 8.131, 17.669], [0.986, 3.991, 21.571], [6.236, 2.874, 21.864], [7.988, 0.207, 22.962], [2.734, 4.306, 23.391], [7.985, 6.721, 21.383], [6.664, 3.977, 16.018], [4.485, 1.47, 21.38], [7.987, 5.457, 22.963], [0.989, 1.469, 21.378], [9.737, 2.873, 21.864], [2.54, 5.244, 19.52], [6.238, 4.302, 23.393], [2.666, 7.831, 19.814], [4.486, 5.458, 22.965], [7.988, 1.469, 21.38], [7.851, 8.509, 14.85], [0.987, 5.457, 22.962], [9.737, 6.744, 23.337], [1.196, 1.185, 19.216], [4.487, 3.992, 21.576], [8.053, 9.128, 18.351], [9.737, 8.123, 21.868], [9.452, 5.439, 19.42], [4.49, 9.244, 21.573], [9.737, 1.493, 23.333], [9.138, 6.767, 17.178], [2.738, 8.124, 21.867], [5.998, 9.259, 18.095], [0.988, 0.208, 22.96], [4.845, 5.843, 14.878], [4.413, 7.77, 15.575], [1.477, 10.262, 17.413], [6.236, 9.552, 23.398], [4.776, 0.263, 17.44], [9.737, 4.304, 23.391], [3.932, 2.618, 17.342], [8.274, 0.727, 19.419], [6.262, 0.224, 19.471], [4.655, 4.051, 15.856], [6.238, 1.492, 23.331], [7.987, 3.992, 21.574], [6.234, 6.743, 23.339], [7.867, 10.152, 13.869], [1.614, 5.334, 13.093], [10.106, 10.445, 19.167], [2.503, 7.065, 14.902], [9.775, 2.26, 16.688], [8.295, 1.688, 17.686], [3.991, 4.466, 12.318], [9.617, 2.442, 19.78], [4.738, 2.889, 12.966], [9.059, 1.49, 12.525], [4.536, 6.342, 19.214], [3.482, 9.49, 15.095], [5.276, 8.055, 13.722], [2.723, 2.653, 19.636], [7.976, 3.836, 18.771], [9.773, 1.406, 15.09], [3.17, 0.872, 16.047], [3.057, 8.807, 13.024], [2.616, 9.004, 18.379], [9.189, 5.946, 13.893]]}, "run_times": ["melt and quench of 2 cells with the learned potential PET-MAD, 64 runs (164 atoms): 1,965 to 5,488 s each on 4 vCPUs (AMD EPYC, Intel Xeon).", "r²SCAN relaxation, 127 runs (164 atoms): 103 to 983 s each on 16 vCPUs (AMD EPYC, Intel Xeon).", "HSE06 single point, 4 runs (164 atoms): 441 to 606 s each on 16 vCPUs (AMD EPYC)."]}